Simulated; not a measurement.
{"formula": "RbK2RhH6", "space_group": "Fm-3m", "property": "Bader charges", "method": {"name": "r²SCAN, with Bader's analysis of the density", "program": "our DFT code", "known_error": "In our tests on over 100 crystals, our DFT code's and VASP's mean charges of an element differed by 0.01 e in the median, and by about 0.3 e at most, in perchlorates, where our DFT code's match a calculation with all the electrons."}, "notes": ["A Bader charge is not an oxidation state: in a salt it's usually smaller, and in an alloy it also counts how the atoms share the space.", "Our own script averages the atoms' charges, and gives any maximum of the density on a bond between two like atoms of a non-metal or metalloid to those atoms.", "The remaining notes are on the crystal's structure and ground state.", "The gap in r²SCAN is typically 20 to 30% too narrow, by our tests."], "structure": {"cell": {"a": 8.511}, "sites": [["Rb", "4a", 0, 0, 0], ["K", "8c", 0.25, 0.25, 0.25], ["Rh", "4b", 0.5, 0.5, 0.5], ["H", "24e", 0.3055, 0, 0]], "relaxed_in": "r²SCAN", "starting_structure": "a calculated one from the Alexandria database"}, "values": {"mean_charges_e": {"Rb": 0.77, "K": 0.82, "Rh": 0.15, "H": -0.43}, "mean_basin_volumes_Å3": {"Rb": 26.4, "K": 22.1, "Rh": 19.4, "H": 10.7}}, "ground_state": {"method": "r²SCAN", "program": "our DFT code", "energy_above_hull_meV_per_atom": 18, "magnetic_order": "none"}, "run_times": {"this_property": ["Our DFT code, r²SCAN single point with Bader charges (10 atoms, 6×6×6 k-mesh): 7 s on 4 vCPUs (Intel Xeon)."]}}